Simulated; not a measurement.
{"formula": "CsRe(CN)3", "space_group": "Fm-3m", "property": "electric field gradients and quadrupole couplings", "method": {"name": "r²SCAN", "program": "dft", "known_error": "In our tests on 74 crystals, none a known magnet or with a U, 83 quadrupole couplings lay typically 10% from the measured ones, but small ones can be far off, and in four salts with nearly degenerate d orbitals Fe's Mössbauer splittings were mostly 1.6 to 3 times too large."}, "notes": ["The gradients are for atoms at rest. Vzz is the tensor's principal value of largest size. A coupling is the size of eQVzz/h, for the isotope's tabulated quadrupole moment Q (Stone, IAEA, INDC(NDS)-0833, 2021). A site's number counts its element's sites in the structure's order.", "Spin–orbit coupling is left out, which can move the gradients at and beside Re. In our tests it moved some heavy elements' by next to nothing, and Bi's in Bi₂Se₃ by over half.", "The gradients are those of the magnetic state, whose order, uneven filling of the orbitals or slight distortion can give a site a gradient or an asymmetry that the structure's symmetry forbids. Where it makes a site's atoms differ, the largest is given. An NQR line leaves out the hyperfine field of that order, which would split it.", "The remaining notes are on the crystal's structure and ground state.", "Without a U, r²SCAN can turn an insulating salt or complex with moments into a metal.", "The magnetic orders were compared without spin–orbit coupling, which is strong on Re, and can change which is lowest."], "caution": "Some of these results are doubtful; see the notes after them.", "values": {"sites": {"Cs": {"Vzz_1e21_V_per_m2": null}, "Re1": {"Vzz_1e21_V_per_m2": null}, "Re2": {"Vzz_1e21_V_per_m2": null}, "C": {"Vzz_1e21_V_per_m2": -5.32, "asymmetry": 0.0}, "N": {"Vzz_1e21_V_per_m2": -3.52, "asymmetry": 0.01, "Vzz_axis": "along ⟨100⟩ (towards a neighbouring C)", "isotope": "14N", "quadrupole_coupling_size_MHz": 1.74, "highest_NQR_line_MHz": 1.31}}}, "structure": {"cell": {"a": 10.449}, "sites": [["Cs", "8c", 0.25, 0.25, 0.25], ["Re", "4a", 0, 0, 0], ["Re", "4b", 0.5, 0.5, 0.5], ["C", "24e", 0.1949, 0, 0], ["N", "24e", 0.308, 0, 0]], "relaxed_in": "r²SCAN", "starting_structure": "a calculated one, made by putting other elements into a structure from the Materials Project or the Crystallography Open Database and relaxing it with the learned potential PET-OMat"}, "ground_state": {"method": "r²SCAN", "program": "dft", "energy_above_hull_meV_per_atom": 0, "magnetic_order": "antiferromagnetic"}, "notes_on_the_results": {"notes": ["In 10²¹ V/m², Vzz comes out as −0.08 (asymmetry 0.00) at Cs. That isn't given as a value, since it changes much with the k-points.", "In 10²¹ V/m², Vzz comes out as −0.25 (asymmetry 0.00) at Re1 and +2.63 (asymmetry 0.00) at Re2. That isn't given as a value, since this run lacks the harder PAW data that we use for that element.", "Among the atoms of N, Vzz lies along 3 different directions.", "By Löwdin's projections, N's p orbital along the axis of Vzz holds 1.39 electrons, and the two across it 1.27 each on average. These counts move charge from anions to cations, so they compare only between sites with like neighbours, and to about 0.03 electron. In our tests an imbalance of under 0.2 electron followed the gradient poorly.", "At C, a coarser mesh of k-points may change the gradient by up to a quarter, or by 0.04 × 10²¹ V/m² where it is small.", "The remaining notes are on the crystal's structure and ground state.", "Only some starts reach its moments, and DFT often gives such a metal moments that the real one lacks, so this one's may not be real."]}, "run_times": {"this_property": ["r²SCAN single point with electric field gradients, 2 runs (32 atoms, spin-polarised): 26 s (96 k-points) and 57 s (245 k-points) on 16 vCPUs (Intel Xeon).", "r²SCAN single point (32 atoms, 256 k-points, spin-polarised): 65 s on 16 vCPUs (Intel Xeon).", "Together these used 39 vCPU-minutes."]}}